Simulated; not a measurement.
{"formula": "BaSrInGa", "space_group": "F-43m", "property": "plasma frequency and Fermi velocity", "method": {"name": "r²SCAN", "program": "The DFT code and BoltzTraP2 26.3.1", "known_error": "In our tests on 28 metals, its plasma frequencies missed the measured ones by 13% in the median and were mostly too high, most of all in the magnets Fe and FeSn, at 1.7 and 2.6 times the measured."}, "notes": ["BoltzTraP2 interpolated the bands from 897 irreducible k-points. The sums over the Fermi surface are at 300 K, without spin–orbit coupling. The plasma frequency is Drude's, unscreened. All electrons are taken to have one mean free path λ, which isn't calculated. Correlations that make electrons heavier are left out.", "These are the figures of the magnetic order that is given, and can change much with that order.", "The remaining notes are on the crystal's structure and ground state.", "r²SCAN can give a metal moments that are too large, or that the real one lacks, and can choose the wrong order."], "caution": "Some of these results are doubtful; see the notes after them.", "structure": {"cell": {"a": 8.211}, "sites": [["Ba", "4a", 0, 0, 0], ["Sr", "4b", 0.5, 0.5, 0.5], ["In", "4c", 0.25, 0.25, 0.25], ["Ga", "4d", 0.75, 0.75, 0.75]], "relaxed_in": "r²SCAN", "starting_structure": "a calculated one from the Alexandria database"}, "values": {"plasma_frequency_eV": 0.7, "rms_fermi_velocity_1e5_m_per_s": 3.84, "resistivity_times_mean_free_path_1e-16_ohm_m2": 431, "spin_polarisation_of_current_percent": 95}, "ground_state": {"method": "r²SCAN", "program": "dft", "energy_above_hull_meV_per_atom": 102, "magnetic_order": "ferrimagnetic", "kind_of_order_is_decided_in_this_method": null}, "notes_on_the_results": {"notes": ["The mean plasma frequency is 0.11 eV for the spin of the positive moments and 0.69 eV for the spin of the negative moments, which add in squares. In these sums the two spins have 0.00 and 0.04 states per eV and atom. With one relaxation time, the current's spin polarisation is 95%, in favour of the spin of the negative moments.", "In this method it has few carriers, whose number rests on a slight overlap of the bands, so these figures are only rough."]}, "run_times": {"this_property": ["r²SCAN single point with band energies, 9 runs (4 atoms, 7×7×7 k-mesh, spin-polarised): from 16 s (bands at 29 k-points) to 2.3 min (bands at 320 k-points) on 4 vCPUs (Intel Xeon), summing to 8.9 min.", "BoltzTraP2, band interpolation and Boltzmann transport, 5 runs (4 atoms, 6 bands): from 10 s (29 irreducible k-points) to 24 s (897 irreducible k-points) on 4 vCPUs, summing to 75 s.", "Together these used 40 vCPU-minutes."]}}